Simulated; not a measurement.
{"formula": "CaIr2Sb2", "space_group": "P4/nmm", "property": "Bader charges", "method": {"name": "r²SCAN, with Bader's analysis of the density", "program": "our DFT code", "known_error": "In our tests on over 100 crystals, our DFT code's and VASP's mean charges of an element differed by 0.01 e in the median, and by about 0.3 e at most, in perchlorates, where our DFT code's match a calculation with all the electrons."}, "notes": ["Sites are numbered by element in the order of the structure's list, and are given only where an element's atoms differ by 0.05 e or more.", "A Bader charge is not an oxidation state: in a salt it's usually smaller, and in an alloy it also counts how the atoms share the space.", "Our own script averages the atoms' charges, and gives any maximum of the density on a bond between two like atoms of a non-metal or metalloid to those atoms.", "Electrons between the atoms, as in an electride, count as an atom's unless the density has a maximum there.", "The values leave out spin–orbit coupling."], "structure": {"origin_choice": 2, "cell": {"a": 4.433, "c": 10.822}, "sites": [["Ca", "2c", 0.25, 0.25, 0.2452], ["Ir", "2a", 0.75, 0.25, 0], ["Ir", "2c", 0.25, 0.25, 0.6274], ["Sb", "2b", 0.75, 0.25, 0.5], ["Sb", "2c", 0.25, 0.25, 0.8648]], "relaxed_in": "r²SCAN", "starting_structure": "a calculated one from the Alexandria database"}, "values": {"mean_charges_e": {"Ca": 1.45, "Ir": -1.12, "Sb": 0.4}, "charges_of_unlike_sites_e": {"Ir1": -0.87, "Ir2": -1.38, "Sb1": 0.48, "Sb2": 0.32}, "mean_basin_volumes_Å3": {"Ca": 14.2, "Ir": 24.9, "Sb": 21.2}}, "ground_state": {"method": "r²SCAN", "program": "our DFT code", "energy_above_hull_meV_per_atom": 78, "magnetic_order": "none"}, "run_times": {"this_property": ["Our DFT code, r²SCAN single point with Bader charges (10 atoms, 384 k-points): 29 s on 4 vCPUs (AMD EPYC)."]}}